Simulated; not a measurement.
{"formula": "C2H7N4NaO2", "space_group": "Pnma", "property": "surface energy and band edges", "of": {"face": "(0 1 0)", "termination": "2 H, with O at 0.60 Å and H at 1.34 Å beneath it as cut"}, "method": {"name": "r²SCAN+rVV10 on a slab, with HSE06 for the band edges that are marked so", "program": "dft", "known_error": "In our tests on ten faces, ionisation energies were on average 0.4 eV off in HSE06 and 0.8 in r²SCAN, and up to 1.1 and 1.7 too low (MgO), and seven faces' affinities 0.3 and 0.4 eV off on average, and up to 0.9 and 1.2; the surface energy is untested."}, "notes": ["Layers, chains or molecules can stay where the learned potential left them, with forces under the limit, so the outer atoms' moves are unsure.", "The cut isn't flat, but goes round some atoms.", "The cut breaks only hydrogen bonds, 9.7 H···N (1.89 to 1.93 Å) per nm², for the two new faces together.", "The slab is bare and stoichiometric. A learned potential (PET-OMat) chose its cut and starting positions, from which r²SCAN+rVV10 relaxed it, with its middle held. A reconstruction may have been missed.", "The remaining notes are on the crystal's structure and ground state.", "The gap in r²SCAN+rVV10 is typically 20 to 30% too narrow, by our tests."], "caution": "Some of these results are doubtful; see the notes after them.", "structure": {"cell": {"a": 6.833, "b": 6.748, "c": 12.01}, "sites": [["Na", "4c", 0.1331, 0.25, 0.2241], ["C", "4c", 0.1182, 0.25, 0.518], ["C", "4c", 0.3339, 0.25, 0.5282], ["O", "8d", 0.1263, 0.5098, 0.7796], ["N", "4c", 0.0169, 0.25, 0.4228], ["N", "4c", 0.3163, 0.25, 0.938], ["N", "4c", 0.3284, 0.25, 0.0469], ["N", "4c", 0.4974, 0.25, 0.8946], ["H", "4c", 0.3751, 0.25, 0.6157], ["H", "8d", 0.0777, 0.0789, 0.7212], ["H", "8d", 0.1028, 0.6197, -0.0115], ["H", "8d", 0.1755, 0.0778, 0.8379]], "relaxed_in": "r²SCAN+rVV10", "starting_structure": "a measured one from the Crystallography Open Database", "slab": {"atoms": 192, "thickness_A": 20.2, "surface_cell": {"a": 6.83, "b": 12.01, "gamma": 90.0}}}, "values": {"surface_energy_J_per_m2": 0.29, "ionisation_energy_eV": 5.94, "electron_affinity_eV": 0.63, "ionisation_energy_hse06_eV": 6.43, "electron_affinity_hse06_eV": 0.08, "tensile_surface_stress_averaged_over_directions_N_per_m": 0.2, "outer_atoms_move_out_from_slab_middle_A": {"H": {"least": -0.71, "greatest": 0.32}}}, "ground_state": {"method": "r²SCAN+rVV10", "program": "dft", "energy_above_hull_meV_per_atom": 155, "magnetic_order": "none"}, "notes_on_the_results": {"notes": ["Relaxing moves H atoms by up to 1.1 Å, so the values are of a face that has rearranged, and may no longer end as it was cut.", "The remaining notes are on the crystal's structure and ground state.", "Its volume ends 7% smaller than in the measured structure from which it began. The calculation leaves out thermal and zero-point expansion."]}, "run_times": {"this_property": ["The learned potential PET-OMat, first guess at the structure, which DFT may not use (64 atoms): 9 s on 4 vCPUs (Intel Xeon).", "The learned potential PET-OMat, screening and relaxations of candidate slabs, 5 runs: from 11 s (at most 128 atoms) to 27 min (at most 200 atoms, 7 faces) on 16 vCPUs (Intel Xeon), summing to 62 min.", "r²SCAN+rVV10 relaxation in a fixed cell, 8 runs (cell with vacuum): from 73 s (192 atoms, 6 k-points, 6 steps) to 8.4 min (320 atoms, 4 k-points, 14 steps) on 16 vCPUs, summing to 28 min.", "r²SCAN+rVV10 single point, 15 runs: from 5 s (64 atoms, 30 k-points) to 3.2 min (320 atoms, 6 k-points, cell with vacuum) on 16 vCPUs, summing to 12 min.", "r²SCAN+rVV10 single point with band energies, 5 runs: from 10 s (64 atoms, 18 k-points, bands at 1 k-point) to 5.3 min (320 atoms, 6 k-points, bands at 14 k-points, cell with vacuum) on 16 vCPUs (Intel Xeon), summing to 13 min.", "r²SCAN+rVV10 single point with band energies (64 atoms, 8 k-points, bands at 1 k-point): 16 s on 4 vCPUs (Intel Xeon).", "HSE06 single point with band energies (64 atoms, 8 k-points, bands at 3 k-points): 23 s on 16 vCPUs (Intel Xeon).", "HSE06 single point, 4 runs (2 k-points, cell with vacuum): from 40 s (128 atoms) to 4.4 min (192 atoms) on 16 vCPUs, summing to 9.2 min.", "Together these used 33 vCPU-hours.", "These runs were for 4 cuts of its faces together."]}}